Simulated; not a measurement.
{"formula": "TiFe2", "space_group": "Fd-3m", "property": "plasma frequency and Fermi velocity", "method": {"name": "r²SCAN", "program": "The DFT code and BoltzTraP2 26.3.1", "known_error": "In our tests on 28 metals, its plasma frequencies missed the measured ones by 13% in the median and were mostly too high, most of all in the magnets Fe and FeSn, at 1.7 and 2.6 times the measured."}, "notes": ["BoltzTraP2 interpolated the bands from 104 irreducible k-points. The sums over the Fermi surface are at 300 K, without spin–orbit coupling. The plasma frequency is Drude's, unscreened. All electrons are taken to have one mean free path λ, which isn't calculated. Correlations that make electrons heavier are left out.", "These are the figures of the magnetic order that is given, and can change much with that order.", "The remaining notes are on the crystal's structure and ground state.", "r²SCAN can give a metal moments that are too large, or that the real one lacks, and can choose the wrong order."], "values": {"plasma_frequency_eV": 4.0, "rms_fermi_velocity_1e5_m_per_s": 3.3, "resistivity_times_mean_free_path_1e-16_ohm_m2": 11.1, "spin_polarisation_of_current_percent": 14}, "structure": {"origin_choice": 2, "cell": {"a": 6.828}, "sites": [["Ti", "8a", 0.125, 0.125, 0.125], ["Fe", "16d", 0.5, 0.5, 0.5]], "relaxed_in": "r²SCAN", "starting_structure": "a calculated one from the Alexandria database"}, "ground_state": {"method": "r²SCAN", "program": "dft", "energy_above_hull_meV_per_atom": 0, "magnetic_order": "ferrimagnetic"}, "notes_on_the_results": {"notes": ["The mean plasma frequency is 3.02 eV for the majority spin and 2.62 eV for the minority spin, which add in squares. In these sums the two spins have 0.42 and 0.33 states per eV and atom, with root-mean-square velocities of 3.34 and 3.26 × 10⁵ m/s. With one relaxation time, the current's spin polarisation is 14%, in favour of the majority spin."]}, "run_times": {"this_property": ["r²SCAN single point with band energies, 2 runs (6 atoms, 10×10×10 k-mesh, spin-polarised): 11 s (bands at 45 k-points) and 18 s (bands at 104 k-points) on 4 vCPUs (AMD EPYC).", "r²SCAN single point with band energies (6 atoms, 10×10×10 k-mesh, bands at 320 k-points, spin-polarised): 13 s on 16 vCPUs (AMD EPYC).", "BoltzTraP2, band interpolation and Boltzmann transport, 2 runs (6 atoms): 8 s (10 bands, 45 irreducible k-points) and 8 s (9 bands, 104 irreducible k-points) on 4 vCPUs (AMD EPYC).", "Together these used 6.5 vCPU-minutes."]}}